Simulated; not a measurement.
{"formula": "Y6CP2Te3", "space_group": "C2/m", "property": "relaxed structure and formation energy", "method": {"name": "r²SCAN", "program": "dft", "known_error": "On compounds other than oxides and halides in our tests, it missed measured formation enthalpies by 0.06 eV per atom and volumes by 1.6% on average. Its competing phases and elements may have used any of our builds. Put on one zero, their energies agreed within 0.13 meV per atom in nine of ten, but about one magnetic run in fifty ended in another state."}, "notes": ["A learned potential took the relaxation's first steps, and DFT finished it. No distortion of lower symmetry was looked for, except any that an order of spins or orbitals brings, so the crystal may be unstable against one.", "The values with spin–orbit coupling rest on a further run, with no atom moved. All the others leave it out.", "The hull is built from a list of measured and predicted phases of these elements, in the same method. Most of those were relaxed by a learned potential and then loosely by DFT, which in a few left the potential's cell as it was.", "In our tests the cohesive energies of 22 transition metals missed by 0.4 eV per atom on average, and a compound carries its elements' errors in proportion.", "The states at the Fermi level are averaged over about 0.1 eV.", "A label such as Y1 counts that element's sites, in the structure's order.", "Our list of phases has no other structure of this formula, so none was compared."], "values": {"formation_energy_eV_per_atom": -1.565, "energy_above_hull_meV_per_atom": 11, "cohesive_energy_eV_per_atom": 5.39, "band_gap_eV": 0.0, "states_at_fermi_level_per_eV_per_atom": 0.33, "unenhanced_sommerfeld_coefficient_mJ_per_K2_per_mol_of_atoms": 0.78, "density_g_per_cm3": 5.53, "volume_Å3_per_atom": 24.8, "magnetic_order": "none", "formation_energy_with_spin_orbit_eV_per_atom": -1.561, "band_gap_with_spin_orbit_eV": 0.0, "states_at_fermi_level_with_spin_orbit_per_eV_per_atom": 0.33, "dimensions_of_bonding": 3, "is_polar": false, "nearest_neighbours_Å": {"Y–C": 2.58, "Y–P": 2.8, "Y–Te": 3.08}, "neighbours": {"Y1": "1 C at 2.61 Å, 2 P at 2.81 Å, 3 Te (2 at 3.10 and 1 at 3.24 Å) and 2 Y at 3.58 Å [YCP₂Te₃ octahedron, angles 80 to 96°]", "Y2": "1 C at 2.58 Å, 2 P at 2.80 and 2.81 Å, 3 Te (2 at 3.08 and 1 at 3.21 Å) and 2 Y at 3.55 and 3.58 Å [YCP₂Te₃ octahedron, angles 78 to 97°]", "C": "6 Y (4 at 2.58 and 2 at 2.61 Å)", "P": "6 Y (2 at 2.80 and 4 at 2.81 Å)", "Te1": "6 Y (4 at 3.08 and 2 at 3.24 Å)", "Te2": "6 Y (2 at 3.08, 2 at 3.10 and 2 at 3.21 Å)"}, "lowest_mixture_of_other_formulas": [{"formula": "Y2PTe", "space_group": "P6_3/mmc", "share_of_atoms": 0.667, "formation_energy_eV_per_atom": -1.819, "structure_is_by_analogy": true}, {"formula": "Y2CTe", "space_group": "P6_3/mmc", "share_of_atoms": 0.333, "formation_energy_eV_per_atom": -1.092, "structure_is_from": "OQMD"}], "energy_above_that_mixture_meV_per_atom": 11}, "structure": {"cell": {"a": 7.015, "b": 12.141, "c": 7.367, "beta": 108.47}, "sites": [["Y", "4i", 0.2411, 0, 0.7938], ["Y", "8j", 0.2217, 0.1547, 0.2012], ["C", "2a", 0, 0, 0], ["P", "4g", 0, 0.3341, 0], ["Te", "2d", 0, 0.5, 0.5], ["Te", "4h", 0, 0.1728, 0.5]], "relaxed_in": "r²SCAN", "before_relaxation": {"source": "a calculated one from the Alexandria database", "space_group": "C2/m", "cell": {"a": 7.013, "b": 12.138, "c": 7.389, "beta": 108.4}, "sites": [["Y", "4i", 0.241, 0, 0.7938], ["Y", "8j", 0.2214, 0.1546, 0.2005], ["C", "2a", 0, 0, 0], ["P", "4g", 0, 0.3342, 0], ["Te", "2d", 0, 0.5, 0.5], ["Te", "4h", 0, 0.1735, 0.5]]}}, "notes_on_the_results": {"notes": ["Through its 1 C, 2 P and 3 Te, each Y shares edges with 12 Y, and corners with 6 Y (Y–C/P/Te–Y 172 to 180°).", "The formation energy is relative to hcp Y (ferromagnetic in r²SCAN, unlike the real metal; the moments lower that metal by about 40 meV per Y atom), graphite, black P (measured enthalpies usually start from red P or else from white P, which lies higher) and trigonal Te.", "The relaxed crystal is itself among the listed phases, one from Alexandria.", "No lower state came from starting with parallel spins."]}, "run_times": {"relaxation_and_ground_state": ["The learned potential PET-MAD, first guess at the structure, which DFT may not use (12 atoms): 15 s on 4 vCPUs (AMD EPYC).", "r²SCAN single point, 2 runs (12 atoms): 16 s (5×5×5 k-mesh, light settings) and 26 s (32 k-points, spin-polarised) on 4 vCPUs (AMD EPYC).", "r²SCAN single point, 3 runs (12 atoms): from 9 s (5×5×5 k-mesh, spin-polarised, light settings) to 11 s (288 k-points) on 16 vCPUs (AMD EPYC), summing to 31 s.", "r²SCAN relaxation (12 atoms, 135 k-points, 5 steps): 15 s on 16 vCPUs (AMD EPYC).", "r²SCAN single point with band energies (12 atoms, 180 k-points, bands at 227 k-points): 12 s on 16 vCPUs (AMD EPYC).", "r²SCAN single point with density of states (12 atoms, 4×4×4 k-mesh, 8×8×8 k-mesh for the density of states): 13 s on 16 vCPUs (AMD EPYC).", "r²SCAN+SOC single point with density of states (12 atoms, 4×4×4 k-mesh, 8×8×8 k-mesh for the density of states): 45 s on 16 vCPUs (AMD EPYC).", "Together these used 35 vCPU-minutes."]}}